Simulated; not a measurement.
{"formula": "Na3PSe4", "space_group": "I-43m", "property": "electronic permittivity and Born charges", "method": {"name": "HSE06 perturbation theory, with the ions held, on the structure from r²SCAN", "program": "dft", "known_error": "In our tests of HSE06 on 19 crystals without moments, the electronic permittivity was typically 2% from the measured one, and at worst 35% too low."}, "notes": ["The indices and the reflectance, at normal incidence, hold well below the gap and above the vibrations, and the polarisability is by Clausius and Mossotti's relation.", "Tensors have x along a and y in the plane of a and b, and a Born tensor is that of the atom at its site's listed position, with a row for each direction of the field.", "The structure's stability wasn't tested in HSE06.", "The remaining notes are on the crystal's structure and ground state.", "The gap in r²SCAN is typically 20 to 30% too narrow, by our tests."], "structure": {"cell": {"a": 7.306}, "sites": [["Na", "6b", 0, 0.5, 0.5], ["P", "2a", 0, 0, 0], ["Se", "8c", 0.1758, 0.1758, 0.1758]], "relaxed_in": "r²SCAN", "starting_structure": "a calculated one from the Materials Project"}, "values": {"electronic_permittivity": 4.61, "refractive_index": 2.15, "principal_refractive_indices": [2.146, 2.146, 2.146], "birefringence": 0.0, "reflectance_below_the_gap": 0.133, "electronic_polarisability_Å3_per_formula_unit": 25.4, "electronic_permittivity_tensor": [[4.61, 0, 0], [0, 4.61, 0], [0, 0, 4.61]], "born_charges_e": [{"site": "Na", "mean": 1.25, "tensor": [[1.53, 0, 0], [0, 1.12, 0], [0, 0, 1.12]]}, {"site": "P", "mean": 2.27}, {"site": "Se", "mean": -1.51, "tensor": [[-1.51, -0.16, -0.16], [-0.16, -1.51, -0.16], [-0.16, -0.16, -1.51]]}]}, "ground_state": {"method": "r²SCAN", "program": "dft", "energy_above_hull_meV_per_atom": 0, "magnetic_order": "none"}, "run_times": {"this_property": ["HSE06 single point (8 atoms, 3×3×3 k-mesh): 9 s on 16 vCPUs (AMD EPYC).", "HSE06 DFPT permittivity and Born charges with their ground state (8 atoms, 3×3×3 k-mesh, further k-points of its own for the field's response): 47 s on 16 vCPUs (AMD EPYC).", "Together these used 15 vCPU-minutes."]}}